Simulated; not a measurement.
{"formula": "LiEuSb", "space_group": "Pnma", "property": "surface energy and work function", "of": {"face": "(1 0 0)", "termination": "half a plane of Eu, with Li at 1.25 Å, Sb at 1.74 Å, Sb at 2.11 Å, Li at 2.59 Å, 2 Eu at 3.87 Å and Li at 5.15 Å beneath it as cut"}, "method": {"name": "r²SCAN+rVV10 on a slab", "program": "dft", "known_error": "In our r²SCAN tests on four faces of Fe and Ni, work functions were 0.25 to 1.0 eV too low, and Fe's mean surface energy matched measurement; other magnets' are untested."}, "notes": ["The slab was started in the crystal's magnetic order, and no other was tried at the face.", "The surface stress is rough: in our test on one face of a metal, it went from 0.8 to 1.9 N/m with the mesh and the thickness.", "The moments are sizes, for each element's outermost atoms, however deep those lie. Each is within a sphere whose radius is about 0.4 of its atom's shortest bond, so a change in that bond at the face changes the value by that alone.", "The cut leaves half of one plane on each side, and a face that ends in a whole plane can have very different values.", "The cut breaks 15.2 Eu–Sb (3.36 to 3.63 Å), 15.2 Li–Eu (3.23 to 3.57 Å), 5.1 Li–Sb (3.04 Å) and 2.5 Eu–Eu (3.95 Å) bonds per nm², for the two new faces together.", "The slab is bare and stoichiometric. A learned potential (PET-OMat) chose its cut and starting positions, from which r²SCAN+rVV10 relaxed it. A reconstruction may have been missed, and no other thickness was tried.", "The values leave out spin–orbit coupling.", "The remaining notes are on the crystal's structure and ground state.", "r²SCAN can make the volume of a compound of divalent Eu 5% too small."], "caution": "Some of these results are doubtful; see the notes after them.", "values": {"surface_energy_J_per_m2": 0.89, "work_function_eV": 2.2, "tensile_surface_stress_averaged_over_directions_N_per_m": 0.3, "outer_atoms_move_out_from_slab_middle_A": {"Eu": -0.19}, "moment_within_spheres_of_topmost_atoms_μB": {"Eu": 6.94}, "their_moment_within_spheres_in_the_crystal_μB": {"Eu": 6.89}}, "structure": {"cell": {"a": 7.79, "b": 4.749, "c": 8.296}, "sites": [["Li", "4c", 0.164, 0.25, 0.0772], ["Eu", "4c", 0.0034, 0.25, 0.7118], ["Sb", "4c", 0.2737, 0.25, 0.4078]], "relaxed_in": "r²SCAN+rVV10", "starting_structure": "a calculated one from the Materials Project", "slab": {"atoms": 24, "thickness_A": 15.6, "surface_cell": {"a": 4.75, "b": 8.3, "gamma": 90.0}}}, "ground_state": {"method": "r²SCAN+rVV10", "program": "dft", "energy_above_hull_meV_per_atom": 0, "magnetic_order": "ferromagnetic"}, "notes_on_the_results": {"notes": ["Those differ slightly, which adds to the error of any difference between the runs, and can by itself fail a check.", "Another cut of this face gives 0.97 J/m².", "The remaining notes are on the crystal's structure and ground state.", "r²SCAN puts europium's filled 4f states too high, which often closes a gap, and then makes its magnetic order unreliable. In that functional the crystal's electrons nearly fill whole bands, so the real one may well be a semiconductor.", "Spin–orbit coupling takes the ground state's density of states at the Fermi level from 0.15 to 0.70 per eV per atom. So large a change may come from a sharp peak, and is then unreliable.", "r²SCAN+rVV10 can choose the wrong magnetic order in a metal."]}, "run_times": {"this_property": ["The learned potential PET-OMat, first guess at the structure, which DFT may not use (12 atoms): 9 s on 4 vCPUs (AMD EPYC).", "The learned potential PET-OMat, screening and relaxations of candidate slabs, 4 runs (at most 96 atoms): from 27 s (1 face) to 3.4 min (13 faces) on 16 vCPUs, summing to 5.3 min.", "r²SCAN+rVV10 relaxation in a fixed cell, 5 runs (spin-polarised, cell with vacuum): from 73 s (24 atoms, 40 k-points, 4 steps) to 3.8 min (48 atoms, 20 k-points, 5 steps) on 16 vCPUs (AMD EPYC), summing to 10 min.", "r²SCAN+rVV10 single point, 8 runs (spin-polarised): from 36 s (12 atoms, 756 k-points) to 4.9 min (48 atoms, 42 k-points, cell with vacuum) on 16 vCPUs (AMD EPYC), summing to 12 min.", "r²SCAN+rVV10 single point (24 atoms, 84 k-points, spin-polarised, cell with vacuum): 7.7 min on 16 vCPUs (AMD EPYC).", "Together these used 9.6 vCPU-hours.", "These runs were for 5 cuts of its faces together."]}}